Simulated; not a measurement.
{"formula": "MnFe2O4", "space_group": "Fd-3m", "property": "the elastic constants, and the bulk, shear and Young's moduli", "method": {"name": "small strains, starting from the crystal as relaxed in BLYP", "program": "our DFT code", "run_in": "BLYP", "as_run": ["Our DFT code strained the relaxed crystal, in BLYP."], "in_general": "The cell is strained slightly along each independent direction, its atoms are relaxed, and the elastic constants are read from the stresses, in the ground state's own method and magnetic order. The moduli are Hill's means for a dense polycrystal at 0 K. They say how a perfect crystal gives at first, and nothing of when it yields or breaks. Our DFT code, VASP or ABINIT gives the forces and stresses, and our own scripts fit the constants to them. Outside our DFT code they also relax the atoms, and they correct VASP's stress for its cutoff.", "caveats": ["The ground state's runs didn't search the filling of the open d or f shell, so a state of lower energy, perhaps with a gap, may have been missed.", "It is calculated as a normal spinel, with all the Mn on the tetrahedral sites. Real samples are partly inverted."]}, "notes": ["Our DFT code strained the relaxed crystal, in BLYP."], "structure": {"origin_choice": 2, "cell": {"a": 8.533}, "sites": [["Mn", "8a", 0.125, 0.125, 0.125], ["Fe", "16d", 0.5, 0.5, 0.5], ["O", "32e", 0.255, 0.255, 0.255]], "relaxed_in": "BLYP", "starting_structure": "a measured one from the Crystallography Open Database"}, "values": {"bulk_modulus_in_GPa": 144, "shear_modulus_in_GPa": 53, "Young's_modulus_in_GPa": 142}, "notes_on_the_results": {"notes": ["Elastic constants in GPa (atoms relaxed under strains of about 2%): C₁₁ = 192, C₁₂ = 120, C₄₄ = 69.2.", "A polycrystal, by Hill's mean: bulk modulus 144 GPa, shear modulus 53.1 GPa, Young's modulus 142 GPa, Poisson's ratio 0.34."]}, "run_times": {"this_calculation": ["Our DFT code, BLYP relaxation in a fixed cell for the elastic constants, 3 runs (14 atoms, 11×11×11 k-mesh, spin-polarised): from 17 s (2 steps) to 2.6 min (5 steps) on 16 vCPUs (AMD EPYC), summing to 4.7 min."]}}